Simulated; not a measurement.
{"formula": "LiGdS2", "space_group": "R-3m", "property": "refractive index and optical absorption", "method": {"name": "r²SCAN by independent particles, moved to HSE06's gap, without excitons, local fields, phonons or spin–orbit coupling", "program": "dft", "known_error": "We have no test on magnets, and in our tests on 54 other crystals with direct gaps over 1.2 eV, it missed the refractive index measured below the gap by 3% on average."}, "notes": ["In a magnet one shift for all transitions is crude, and those within an ion's own shell, which colour many such crystals, are missing. r²SCAN misplaces the f levels of Gd, so the transitions from or to them are unreliable.", "The onsets share the error of HSE06's gap. In our tests on 150 semiconductors to which it gave 1 to 4 eV, HSE06 missed the measured gap by 0.3 eV on average, and was up to about 1 eV too narrow in ionic ones.", "The remaining notes are on the crystal's structure and ground state.", "The gap in r²SCAN is typically 20 to 30% too narrow, by our tests.", "r²SCAN can choose the wrong magnetic order, or give one to a crystal that really has none."], "caution": "Some of these results are doubtful; see the notes after them.", "values": {"refractive_index_at_long_wavelengths": 2.36, "electronic_permittivity": 5.58, "refractive_index_at_589_nm": 2.5, "refractive_index_at_589_nm_by_polarisation": {"across c": 2.54, "along c": 2.41}, "birefringence_at_long_wavelengths": 0.104, "birefringence_at_589_nm": 0.129, "abbe_number": 13, "onset_of_direct_absorption_at_1_per_μm_eV": 3.43, "onset_above_band_gap_eV": 0.6, "onset_of_direct_absorption_at_10_per_μm_eV": 3.75, "direct_absorption_at_589_nm_per_μm": 0, "efficiency_of_an_ideal_solar_cell_0.5_μm_thick_by_direct_absorption_percent": 2.3}, "structure": {"cell": {"a": 3.955, "c": 18.542}, "sites": [["Li", "3a", 0, 0, 0], ["Gd", "3b", 0, 0, 0.5], ["S", "6c", 0, 0, 0.2504]], "relaxed_in": "r²SCAN", "starting_structure": "a calculated one from the Materials Project"}, "ground_state": {"method": "r²SCAN", "program": "dft", "energy_above_hull_meV_per_atom": 0, "magnetic_order": "antiferromagnetic"}, "notes_on_the_results": {"notes": ["Every transition is moved up by 0.49 eV, which makes the least direct gap 2.83 eV, as in HSE06. That is also its band gap.", "The transition across r²SCAN's least direct gap is weak: its Kane energy 2|p|²/m is 0.08 eV, as a mean over polarisations (0.04 across c and 0.15 along c). The first transition at that point whose mean Kane energy is 1 eV or more lies 0.91 eV higher.", "Direct absorption that is under 1 per μm, but can still matter in a thick piece, begins at the least direct gap of 2.83 eV.", "Some polarisation reaches 1 per μm at 3.27 eV, and at 3.70 eV all of them do, a spread of 0.43 eV. By axis, it is first reached at 3.40 eV across c and 3.50 eV along c.", "Up to 10 eV, the mean ε₂, smoothed by 0.1 eV, has peaks of 7.3 at 4.2 eV, 7.3 at 4.7 eV and 8.9 at 6.9 eV.", "Sunlight (AM1.5G) offers 2.9 mA/cm² above the band gap of 2.83 eV, of which a film 500 nm thick on a mirror, with no reflection at its front, absorbs 1.0. With only the radiative loss of a perfect absorber with that gap, a film's efficiency would be 2.3%.", "The order of its spins splits polarisations that the given structure makes alike, so the spread of the onsets is unsure, and the birefringence may owe something to that order."]}, "run_times": {"this_property": ["HSE06 single point with band energies (8 atoms, 48 k-points, bands at 5 k-points, spin-polarised): 19 s on 16 vCPUs (Intel Xeon Platinum 8488C).", "PBEsol+U single point (8 atoms, 18 k-points, spin-polarised): 9 s on 4 vCPUs (Intel Xeon Platinum 8375C).", "HSE06 single point (8 atoms, 48 k-points, spin-polarised): 7 s on 16 vCPUs (AMD EPYC 9R45).", "r²SCAN single point with independent-particle optics (8 atoms, 250 k-points, 90 bands, k·p interpolation between the k-points, spin-polarised): 44 s on 16 vCPUs (AMD EPYC).", "r²SCAN single point with independent-particle optics (8 atoms, 250 k-points, 1 k-point for the optics, 38 empty bands, spin-polarised): 14 s on 16 vCPUs (AMD EPYC).", "Together these used 23 vCPU-minutes."]}}